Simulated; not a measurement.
{"formula": "Hf3Ti3In2", "space_group": "Immm", "property": "magnetic ground state among collinear orders", "method": {"name": "r²SCAN", "program": "dft", "known_error": "On metals with no moment on V to Ni or in an f shell in our tests, it told rightly whether a magnet has a net moment or is an antiferromagnet in 4 of 7, gave moments to 7 of 18 that have no magnetic order, and made weak magnets' moments several times too large. Its competing phases and elements may have used any of our builds. Put on one zero, their energies agreed within 0.13 meV per atom in nine of ten, but about one magnetic run in fifty ended in another state."}, "notes": ["The moments are spins alone, and a site's is that within a sphere whose radius is about 0.4 of its atom's shortest bond.", "A label such as Ti1 counts that element's sites, in the structure's order.", "The values with spin–orbit coupling rest on a further run, with no atom moved and the spins started along c. All the others leave it out."], "caution": "Some of these results are doubtful; see the notes after them.", "values": {"magnetic_order": "antiferromagnetic", "kind_of_order_is_decided_in_this_method": true, "net_moment_μB_per_formula_unit": 0.0, "site_moments_μB": {"Ti1": [0.78, -0.78], "Ti2": [0.65, -0.65]}, "with_spin_orbit": {"sizes_of_spin_moments_μB": {"Ti": {"from": 0.64, "to": 0.78}}}, "without_it_on_the_same_k_points": {"sizes_of_spin_moments_μB": {"Ti": {"from": 0.65, "to": 0.79}}}, "list_of_orders": [{"order": "the ground state's order (spins opposed in all of the Ti1–Ti2 pairs at 3.03 Å)", "energy_meV_per_magnetic_atom": -5.0}, {"order": "no moments", "energy_meV_per_magnetic_atom": 0}]}, "structure": {"cell": {"a": 4.158, "b": 4.339, "c": 18.001}, "sites": [["Hf", "2a", 0, 0, 0], ["Hf", "4j", 0.5, 0, 0.3783], ["Ti", "2c", 0.5, 0.5, 0], ["Ti", "4j", 0.5, 0, 0.1217], ["In", "4i", 0, 0, 0.2496]], "relaxed_in": "r²SCAN", "starting_structure": "a calculated one from the Alexandria database"}, "ground_state": {"method": "r²SCAN", "program": "dft", "energy_above_hull_meV_per_atom": 62}, "notes_on_the_results": {"notes": ["By their coarse meshes of k-points, the list's energies can be several meV off.", "Spins are opposed in all of the Ti1–Ti2 pairs at 3.08 Å and in all of the Ti1–Ti1 pairs at 4.16 Å. Only some starts reach its moments, and DFT often gives such a metal moments that the real one lacks, so this one's may not be real.", "This is the lowest state found from 14 collinear starts. The list's distances and energies, per Ti, are from rougher runs with fewer k-points, on the structure relaxed from parallel spins. With the two compared states relaxed and with the full k-points, this state lies 9.5 meV per Ti below the state without moments."]}}